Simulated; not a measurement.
{"molecule": "MoOCl4", "what": "The cross section and rate for the ionisation of tetrachlorooxomolybdenum by electrons, with its polarisability, in the gas", "formula": "Cl4MoO", "about": "Each species is calculated as one molecule in vacuum, in its lowest form found. Molecules are chosen to fill series, and some have never been made.", "series": ["The ions of MOCl4, in the gas", "The ions of Mo(O)X4, in the gas", "The ions of MoOClₙ, in the gas"], "method": {"structure": "The lowest form found of the neutral, a singlet, from starts that the learned potential OrbMol-v2 proposed. It was relaxed in ωB97X-D3(BJ), in PySCF.", "cross_section": "The binary-encounter-Bethe (BEB) model of Kim and Rudd (Phys. Rev. A 50, 3954), a formula with no fitted constant, on the binding and kinetic energies of Hartree–Fock orbitals from PySCF 2.15.1. Those are in def2-TZVP. The level with the largest share (78%) of the orbital that ωB97X-D3(BJ)'s ion lacks is moved to ωB97M-V's vertical ionisation energy, as is any that lies above that, and the others keep Hartree–Fock's energies, which are often too deep. The rates depend strongly on those levels, so they're rougher than the peak. It's the total over all the ions that a collision gives, but leaves out excitation followed by autoionisation. Orbitals of like energies are listed together. Atoms beyond Ne have that basis uncontracted, and SBKJC core potentials, after Huo and Kim (Chem. Phys. Lett. 319, 576). Ionisation from those cores is left out.", "on_G₀W₀'s_levels": "The same sum, on ωB97X-D3(BJ)'s orbitals in that basis, with their binding energies from PySCF's G₀W₀ (density-fitted, by analytic continuation), and with no level moved. Each estimates a band of the photoelectron spectrum, without spin–orbit coupling, though beyond about 20 eV a real band often breaks up into satellites. Levels that DFT puts deeper than 40 eV only keep DFT's energies, and are marked so. A level's make-up is Löwdin's, in the free atoms' orbitals.", "dipole_and_polarisability": "ωB97M-V without its VV10 term, in PySCF, with all electrons in x2c-TZVPPall and diffuse functions. The polarisability is the electronic part alone, from the dipole in small static fields."}, "checks_against_measurements": ["On 1 measured peak cross section of a transition metal's compound, BEB on Hartree–Fock's levels is off by 0.30 Å² (2.0%), but that is too few to judge. BEB on G₀W₀'s levels is off by 9.7%.", "The rates, and the cross sections away from the peak, aren't checked.", "On 23 measured first photoelectron bands of transition metals' compounds (mostly closed shells), G₀W₀ is off by a mean of 0.25 eV (2.6%) and at most 0.7 eV, which passes the limit of 5% that was set beforehand. Their deeper levels aren't checked.", "On 16 measured polarisabilities (of hydrides, halides, three metallocenes and OsO4), ωB97M-V is off by a mean of 0.31 Å³ (3.6%), which passes the limit of 6% that was set beforehand, as do its trends. It had no case like this one, so this counts as unchecked."], "vertical_ionisation_energy_eV": {"ωB97M-V": 11.12, "PBE0-D3(BJ)": 10.69, "r²SCAN-D4": 10.43, "B2GP-PLYP-D3(BJ)": 10.93, "CCSD(T)": 10.9}, "Hartree–Fock_orbitals_[binding_eV,kinetic_eV,electrons]": [[12.0, 26.8, 2, "moved to the ionisation energy"], [12.8, 26.0, 6], [13.4, 27.2, 4], [14.2, 24.1, 2], [14.8, 27.8, 4], [15.9, 22.4, 2], [16.1, 27.2, 2], [16.9, 32.5, 2], [18.1, 50.6, 4], [18.7, 63.2, 2], [30.0, 16.3, 6], [30.8, 14.6, 2], [36.4, 84.6, 2], [57.6, 50.7, 6], [89.2, 33.3, 2], [563.5, 794.7, 2]], "BEB_cross_section_Å²": {"12 eV": 0.098, "15 eV": 1.27, "20 eV": 4.96, "30 eV": 10.4, "50 eV": 15.0, "70 eV": 16.1, "100 eV": 15.9, "200 eV": 12.7, "500 eV": 7.52, "1000 eV": 4.57}, "its_peak": {"eV": 78, "Å²": 16.2}, "BEB_rate_coefficient_for_Maxwellian_electrons_m³_per_s": {"kT = 2 eV": {"value": 1.8e-16, "with_the_methods'_highest_and_lowest_ionisation_energies": [1.8e-16, 2.1e-16]}, "kT = 3 eV": {"value": 2e-15, "with_the_methods'_highest_and_lowest_ionisation_energies": [2e-15, 2.2e-15]}, "kT = 5 eV": {"value": 1.7e-14, "with_the_methods'_highest_and_lowest_ionisation_energies": [1.7e-14, 1.8e-14]}, "kT = 10 eV": {"value": 1e-13, "with_the_methods'_highest_and_lowest_ionisation_energies": [1e-13, 1e-13]}}, "on_G₀W₀'s_levels": {"G₀W₀_levels_[binding_eV,kinetic_eV,electrons,make-up]": [[11.0, 27.2, 2, "100% Cl 3p"], [11.8, 26.3, 6, "97% Cl 3p"], [12.3, 28.5, 4, "91% Cl 3p"], [12.9, 25.8, 2, "90% Cl 3p"], [13.4, 28.9, 4, "85% Cl 3p"], [14.4, 24.5, 2, "68% Cl 3p, 31% Mo 4d"], [14.5, 29.6, 2, "76% Cl 3p"], [15.0, 33.3, 2, "56% Cl 3p, 36% Mo 4d"], [15.9, 50.9, 4, "51% O 2p, 38% Mo 4d"], [16.0, 60.8, 2, "48% O 2p, 28% Mo 4d"], [25.2, 16.4, 6, "93% Cl 3s"], [25.8, 14.8, 2, "81% Cl 3s"], [30.0, 86.2, 2, "80% O 2s"], [50.7, 50.4, 6, "96% Mo 4p", "DFT's"], [77.8, 33.4, 2, "96% Mo 4s", "DFT's"], [526.4, 793.8, 2, "100% O 1s", "DFT's"]], "BEB_cross_section_Å²": {"12 eV": 0.18, "15 eV": 2.35, "20 eV": 7.04, "30 eV": 13.2, "50 eV": 18.2, "70 eV": 19.2, "100 eV": 18.6, "200 eV": 14.7, "500 eV": 8.57, "1000 eV": 5.18}, "its_peak": {"eV": 72, "Å²": 19.2}, "BEB_rate_coefficient_for_Maxwellian_electrons_m³_per_s": {"kT = 2 eV": 3.1e-16, "kT = 3 eV": 3.2e-15, "kT = 5 eV": 2.4e-14, "kT = 10 eV": 1.3e-13}, "agreement": "Its first level, at 11.00 eV, is 1% below ωB97M-V's vertical ionisation energy. Its peak is 19% above that on Hartree–Fock's levels, and its rate at kT = 3 eV is 57% above theirs."}, "in_ωB97M-V": {"dipole_moment_D": 0.01, "mean_polarisability_Å³": 16.2}, "atoms_in_ωB97X-D3(BJ)_Å": "Mo 0.000 0.000 0.000; O -0.665 -0.709 1.306; Cl -1.770 0.540 -1.314; Cl 0.371 -1.712 -1.444; Cl 2.232 -0.044 0.406; Cl 0.087 2.202 0.543", "run_times": ["ωB97X-D3(BJ) relaxations of a neutral species, with its vibrations, and its single points in four functionals and with spin–orbit coupling, and its ions at that structure, its Hartree–Fock orbitals and its dipole in small fields, in PySCF (6 atoms): 846 s on 8 vCPUs (Intel Xeon).", "ωB97X-D3(BJ) single points of a neutral and its cation, with the neutral's Hartree–Fock orbitals and G0W0 levels, in PySCF (6 atoms): 190 s on 4 vCPUs (Intel Xeon)."]}